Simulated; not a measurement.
{"formula": "MgMnTaO6", "space_group": "P4_2nm", "property": "electric field gradients and quadrupole couplings", "method": {"name": "r²SCAN+U (U = 1.7 eV on Mn)", "program": "dft", "known_error": "In our tests on 74 crystals, none a known magnet or with a U, 83 quadrupole couplings lay typically 10% from the measured ones, but small ones can be far off, and in four salts with nearly degenerate d orbitals Fe's Mössbauer splittings were mostly 1.6 to 3 times too large."}, "notes": ["The gradients are for atoms at rest. Vzz is the tensor's principal value of largest size. A coupling is the size of eQVzz/h, for the isotope's tabulated quadrupole moment Q (Stone, IAEA, INDC(NDS)-0833, 2021). A site's number counts its element's sites in the structure's order.", "Spin–orbit coupling is left out, which can move the gradients at and beside Ta. In our tests it moved some heavy elements' by next to nothing, and Bi's in Bi₂Se₃ by over half.", "The gradients are those of the magnetic state, whose order, uneven filling of the orbitals or slight distortion can give a site a gradient or an asymmetry that the structure's symmetry forbids. Where it makes a site's atoms differ, the largest is given. An NQR line leaves out the hyperfine field of that order, which would split it.", "The remaining notes are on the crystal's structure and ground state.", "r²SCAN+U can choose the wrong magnetic order, or give one to a crystal that really has none."], "caution": "Some of these results are doubtful; see the notes after them.", "values": {"sites": {"Mg": {"Vzz_1e21_V_per_m2": -0.96, "asymmetry": 0.77, "isotope": "25Mg", "quadrupole_coupling_size_MHz": 4.61, "highest_NQR_line_MHz": 1.27}, "Mn": {"Vzz_1e21_V_per_m2": -1.4, "asymmetry": 0.77, "Vzz_axis": "along c", "isotope": "55Mn", "quadrupole_coupling_size_MHz": 11.2, "highest_NQR_line_MHz": 3.07}, "Ta": {"Vzz_1e21_V_per_m2": 14.9, "asymmetry": 0.05, "isotope": "181Ta", "quadrupole_coupling_size_MHz": 1139, "highest_NQR_line_MHz": 244}, "O1": {"Vzz_1e21_V_per_m2": 6.25, "asymmetry": 0.13, "isotope": "17O", "quadrupole_coupling_size_MHz": 3.87, "highest_NQR_line_MHz": 1.16}, "O2": {"Vzz_1e21_V_per_m2": 4.94, "asymmetry": 0.08, "isotope": "17O", "quadrupole_coupling_size_MHz": 3.06, "highest_NQR_line_MHz": 0.916}, "O3": {"Vzz_1e21_V_per_m2": -6.21, "asymmetry": 0.15, "isotope": "17O", "quadrupole_coupling_size_MHz": 3.84, "highest_NQR_line_MHz": 1.15}}}, "structure": {"cell": {"a": 4.602, "c": 9.025}, "sites": [["Mg", "2a", 0, 0, 0], ["Mn", "2a", 0, 0, 0.331], ["Ta", "2a", 0, 0, 0.6588], ["O", "4c", 0.1891, 0.1891, 0.4909], ["O", "4c", 0.1993, 0.1993, 0.1795], ["O", "4c", 0.2127, 0.2127, 0.8223]], "relaxed_in": "r²SCAN+U (U = 1.7 eV on Mn)", "starting_structure": "a calculated one from the Alexandria database"}, "ground_state": {"method": "r²SCAN+U", "program": "dft", "energy_above_hull_meV_per_atom": 144, "magnetic_order": "ferromagnetic", "kind_of_order_is_decided_in_this_method": false}, "notes_on_the_results": {"notes": ["By Löwdin's projections, Mn's d orbitals hold 4.92 electrons, and dxy + dx²−y² − (dxz + dyz)/2 − dz² is −0.03, with z along the axis of Vzz. These counts move charge from anions to cations, so they compare only between sites with like neighbours, and to about 0.03 electron. A positive imbalance makes Vzz more positive, but uneven p orbitals, which aren't counted, often outweigh it.", "At Mg, Ta, O1, O2 and O3, a coarser mesh of k-points may change the gradient by up to a quarter, or by 0.04 × 10²¹ V/m² where it is small.", "The remaining notes are on the crystal's structure and ground state.", "The magnetic order is undecided, since the lowest states are too close to rank with confidence.", "The electrons with a U may settle in several states, and this is the lowest that a search found in this cell.", "The crystal comes out as a metal with its U, which suits insulators: a U favours moments, and an order of charges or orbitals that would open a gap can be missed."]}, "run_times": {"this_property": ["r²SCAN+U single point with electric field gradients, 2 runs (18 atoms, spin-polarised): 50 s (486 k-points) and 66 s (968 k-points) on 16 vCPUs (AMD EPYC).", "r²SCAN+U single point (18 atoms, 512 k-points, spin-polarised): 48 s on 16 vCPUs (AMD EPYC).", "Together these used 44 vCPU-minutes."]}}